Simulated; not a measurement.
{"formula": "Cs2HgSn3Se8", "space_group": "P2_12_12_1", "property": "relaxed structure and ground state", "method": {"name": "BEEF-vdW", "program": "VASP 6.6.1", "in_general": "The crystal is relaxed with density functional theory in VASP, a plane-wave PAW code, using BEEF-vdW, a nonlocal van der Waals functional that was trained on molecules, solids and surfaces, with spin. DFT starts from a learned potential's guess (PET-MAD or PET-OMat) where that lies near the starting structure, and from the starting structure too where the guess goes far. A few collinear magnetic orders are tried wherever a moment survives, and the relaxation keeps the starting symmetry unless such an order lowers it. All this is at 0 K, for perfectly ordered crystals, without zero-point energy, spin–orbit coupling or a Hubbard U. VASP gives the energies, forces and stresses, and our own optimiser moves the atoms and the cell, with the stress corrected for the finite cutoff."}, "structure": {"cell": {"a": 8.228, "b": 13.614, "c": 19.124}, "sites": [["Cs", "4a", 0.2463, 0.1978, 0.1578], ["Cs", "4a", 0.2498, 0.124, 0.5502], ["Hg", "4a", 0.0181, 1.0016, 0.3487], ["Sn", "4a", 0.0141, 0.4749, 0.6523], ["Sn", "4a", 0.2338, 0.4353, 0.9828], ["Sn", "4a", 0.235, 0.4482, 0.3216], ["Se", "4a", 0.0015, 0.1043, 0.9507], ["Se", "4a", 0.0068, 0.0953, 0.7397], ["Se", "4a", 0.0219, 0.8817, 0.2322], ["Se", "4a", 0.0289, 0.8773, 0.4629], ["Se", "4a", 0.2349, 0.6322, 0.156], ["Se", "4a", 0.2347, 0.6219, 0.9491], ["Se", "4a", 0.234, 0.8639, 0.8516], ["Se", "4a", 0.2337, 0.6343, 0.3562]], "relaxed_in": "BEEF-vdW", "starting_structure": "a measured one from the Crystallography Open Database", "before_relaxation": {"space_group": "P2_12_12_1", "cell": {"a": 7.92, "b": 12.666, "c": 18.538}, "sites": [["Cs", "4a", 0.2402, 0.1832, 0.1584], ["Cs", "4a", 0.2488, 0.1242, 0.5498], ["Hg", "4a", 0.0189, 0.9973, 0.3472], ["Sn", "4a", 0.01, 0.4798, 0.6531], ["Sn", "4a", 0.2326, 0.4255, 0.9847], ["Sn", "4a", 0.2382, 0.4464, 0.3223], ["Se", "4a", 0.0059, 0.1164, 0.9496], ["Se", "4a", 0.0127, 0.1059, 0.7381], ["Se", "4a", 0.027, 0.8781, 0.2291], ["Se", "4a", 0.0354, 0.8682, 0.4592], ["Se", "4a", 0.2345, 0.6315, 0.1593], ["Se", "4a", 0.2362, 0.6218, 0.9526], ["Se", "4a", 0.2376, 0.8602, 0.8518], ["Se", "4a", 0.2431, 0.6429, 0.3557]]}}, "values": {"volume_Å3_per_atom": 38.25, "density_g_per_cm3": 4.51, "formation_energy_eV_per_atom": -0.617, "band_gap_eV": 1.19, "least_direct_gap_eV": 1.19, "magnetic_order": "none"}, "measured": ["Measured at an unlisted temperature: a = 7.920 Å, b = 12.666 Å and c = 18.538 Å (Morris et al., Chemistry of Materials, 2013; COD 4001815). The relaxed volume is 15.2% larger. In the measured cell, the relaxed fractional coordinates put every atom within 0.20 Å of its measured place. One Cs atom's nearest Cs in the measured crystal lies at 4.38 Å, and in the relaxed one those two lie 4.84 Å apart. Either the calculation or the measurement may be at fault, since published coordinates are often much less sure than the cell."], "notes_on_the_results": {"notes": ["Relaxed Cs₂HgSn₃Se₈: space group P2_12_12_1, 56 atoms in the primitive cell, 38.25 Å³ per atom, 4.51 g/cm³", "Neighbours: Cs1 has 8 Se at 3.80 to 4.37 Å [2 more Se at 4.62 to 4.74 Å]. Cs2 has 9 Se at 3.81 to 4.24 Å. Hg has 4 Se (2 at 2.74 and 2 at 2.76 Å) [HgSe₄ tetrahedron, angles 98 to 117°]. Sn1, Sn2 and Sn3 have 4 Se at 2.52 to 2.65 Å [SnSe₄ tetrahedron, angles 97 to 117°]. Se1, Se2 and Se8 have 2 Sn at 2.59 to 2.65 Å (83 to 101° apart) and 2 Cs at 4.00 to 4.37 Å. Se3 and Se7 have 1 Sn at 2.52 to 2.54 Å, 1 Hg at 2.74 to 2.76 Å (Sn–Se–Hg 96 to 102°) and 2 Cs at 3.80 to 3.95 Å. Se4 has 1 Sn at 2.52 Å, 1 Hg at 2.76 Å (Sn–Se–Hg 96°) and 3 Cs (1 at 4.05, 1 at 4.17 and 1 at 4.28 Å). Se5 has 1 Sn at 2.53 Å, 1 Hg at 2.74 Å (Sn–Se–Hg 104°) and 1 Cs at 3.89 Å. Se6 has 2 Sn at 2.62 and 2.63 Å (83° apart) and 3 Cs (1 at 3.97, 1 at 3.99 and 1 at 4.24 Å). The shortest Sn–Sn distance is 3.48 Å and Hg–Sn 3.93 Å.", "Formation energy: −0.617 eV per atom, from bcc Cs (space group Im-3m), fcc Hg (space group Fm-3m, not its usual form; BEEF-vdW hardly binds mercury, so this is a much expanded insulator, and not the metal), grey Sn (space group Fd-3m) and trigonal Se (space group P3_121).", "Magnetism: no moments survive from a start with parallel spins.", "Band gap (BEEF-vdW): 1.19 eV, direct, at Γ. The valence bands are as high at a point near k = (0.4, 0.22, 0), to within 0.01 eV. Here k is in the reciprocal axes of the conventional cell."]}, "run_times": {"this_calculation": ["The learned potential PET-MAD, first guess at the structure, which DFT may not use (56 atoms): 12 s on 4 vCPUs (AMD EPYC).", "VASP, BEEF-vdW single point (56 atoms, 4 k-points, spin-polarised, light settings): 22 min on 32 vCPUs (AMD EPYC).", "The learned potential PET-OMat, finite-difference Hessian to precondition DFT's relaxation, 2 runs (56 atoms): 21 to 27 s each on 4 vCPUs (AMD EPYC).", "VASP, BEEF-vdW relaxation, 2 runs (56 atoms): 60 min (12 k-points, 3 steps) and 1.9 h (4 k-points, 9 steps) on 32 vCPUs (AMD EPYC).", "VASP, BEEF-vdW single point with band energies (56 atoms, 6 k-points, bands at 106 k-points): 4.5 h on 32 vCPUs (AMD EPYC).", "Together these used 248 vCPU-hours."]}}